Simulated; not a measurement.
{"formula": "K2PbHgBr6", "space_group": "R3", "property": "spin–orbit splittings at the band edges", "method": {"name": "r²SCAN with spin–orbit coupling", "program": "dft", "known_error": "In our tests on 11 semiconductors with no atom heavier than tellurium, r²SCAN's split-off energies were typically 5% under the measured ones (in Carrier and Wei, arXiv:cond-mat/0403409), while its gaps are usually too narrow, and its spin splittings have had only one test against measurement (Sakano et al., arXiv:1205.3005)."}, "notes": ["The bands, and so the gap, were made self-consistent with spin–orbit coupling, with no atom moved.", "Coordinates of k are in the reciprocal axes of the conventional cell.", "The remaining notes are on the crystal's structure and ground state.", "With spin–orbit coupling a gap in r²SCAN+rVV10 is usually too narrow, so it needn't be nearer the real one than the gap without."], "caution": "The crystal's structure or ground state is in some doubt; see the notes after the results.", "structure": {"cell": {"a": 7.876, "c": 19.375}, "sites": [["K", "3a", 0, 0, 0], ["K", "3a", 0, 0, 0.4998], ["Pb", "3a", 0, 0, 0.2201], ["Hg", "3a", 0, 0, 0.7198], ["Br", "9b", 0.0023, 0.4017, 0.459], ["Br", "9b", 0.0779, 0.7219, 0.2965]], "relaxed_in": "r²SCAN+rVV10", "starting_structure": "a calculated one from the Alexandria database"}, "values": {"r²SCAN_gap_without_the_coupling_eV": 1.7, "r²SCAN_gap_with_the_coupling_eV": 1.58, "valence_top_at": "zone-boundary point k = (0, 0.5, 1)", "conduction_bottom_at": "zone-boundary point k = (0.5, 0, 0.5)", "valence_spin_splitting_meV": 0, "valence_spin_splitting_coefficient_α_eV_Å": 0.08, "conduction_spin_splitting_meV": 0, "conduction_spin_splitting_coefficient_α_eV_Å": 0.09}, "ground_state": {"method": "r²SCAN+rVV10", "program": "dft", "energy_above_hull_meV_per_atom": 51, "magnetic_order": "none"}, "notes_on_the_results": {"notes": ["Without the coupling, neither edge is a threefold level that lies clear of the other bands, so no split-off energy is given.", "Spins at the valence edge: the band's two branches lie within 1 meV of each other. Near the zone-boundary point k = (0, 0.5, 1) they part by 2αk, with a linear coefficient α of 0.08 eV Å roughly along [1 1 0] and under 0.05 across it. The spins mix Rashba's pattern with a radial one. Their component along any one axis makes up at most 64% of their squared length, with each direction of k weighted by its splitting squared. The points that are equivalent to it, or nearly, have other axes, and over them all the share is 34%. Rashba's pattern makes up 57% of the spins' squared length, with the same weights.", "Spins at the conduction edge: the band's two branches lie within 1 meV of each other. Near the zone-boundary point k = (0.5, 0, 0.5) they part by 2αk, with a linear coefficient α of 0.09 eV Å roughly along [1 −3 1], 0.07 roughly along [2 3 1], and next to nothing at right angles to both. The spins mix Rashba's pattern with a radial one. Their component along any one axis makes up at most 61% of their squared length, with each direction of k weighted by its splitting squared. The points that are equivalent to it, or nearly, have other axes, and over them all the share is 42%. Rashba's pattern makes up 18% of the spins' squared length, with the same weights.", "The remaining notes are on the crystal's structure and ground state.", "Spin–orbit coupling narrows the gap in r²SCAN+rVV10 little, if at all. In our tests on such compounds of Pb, Bi or Po, that gap was typically 20 to 30% narrower than HSE06's, which may itself be too wide."]}, "run_times": {"this_property": ["r²SCAN single point, 2 runs (10 atoms): 17 s (3×3×3 k-mesh) and 38 s (5×5×5 k-mesh) on 4 vCPUs (Intel Xeon).", "r²SCAN single point with band energies, 3 runs (10 atoms, 3×3×3 k-mesh): from 15 s (bands at 15 k-points) to 47 s (bands at 48 k-points) on 4 vCPUs (Intel Xeon), summing to 98 s.", "r²SCAN+SOC single point with band energies (10 atoms, 3×3×3 k-mesh, with a search for the band edges over many further k-points): 16 s on 16 vCPUs (AMD EPYC).", "Together these used 14 vCPU-minutes."]}}